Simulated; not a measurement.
{"formula": "Ge3Ir2S3", "space_group": "R-3", "property": "point defect", "of": {"defect": "interstitial H"}, "method": {"name": "DD-RSH-CAM supercell at one k-point, with the atoms held where r²SCAN left them after a search in PBEsol, and corrected for its size", "program": "VASP 6.6.1, with our DFT code for the band gap and the permittivities, our DFT code for the step to the valence-band top, and pydefect 0.10.1 for the correction", "known_error": "Hydrogen's levels were 0.13 eV from measured ones on average in eight semiconductors. Any check of this hybrid's levels against measurement, here or in the notes, used r²SCAN's step from the supercell's highest filled level to the valence-band top. None was repeated with the hybrid's own step, which is used here. That step is calculated in our DFT code, and is taken to be the same in VASP."}, "notes": ["Charges from +1 to −1 were calculated, in a supercell of 64 atoms whose images lie 11.8 Å apart. There, at one mean-value k-point, away from Γ, VASP relaxed 15 defect structures with PBEsol, and then, with r²SCAN, the best at each charge that the defect held. A relaxation stops, often at its first step in the second functional, once it is predicted to gain under 4 meV more in the first or 8 meV in the second, and that gain is counted. One that runs out of steps may have up to 50 meV left. The size correction (after Kumagai and Oba) uses a static permittivity of 16.6 to 17.0 by axis.", "Only its likeliest places were calculated, so a lower one may have been missed. Only the nearest neighbours are listed, so longer bonds may be left out.", "The remaining notes are on the crystal's structure and ground state.", "The gap in r²SCAN is typically 20 to 30% too narrow, by our tests."], "structure": {"cell": {"a": 11.768, "c": 14.482}, "sites": [["Ge", "18f", 0.0168, 0.1781, 0.3399], ["Ge", "18f", 0.0588, 0.6, 0.6027], ["Ir", "6c", 0, 0, 0.2482], ["Ir", "18f", 0.0004, 0.4987, 0.7528], ["S", "18f", 0.0251, 0.1881, 0.8348], ["S", "18f", 0.0508, 0.596, 0.0958]], "relaxed_in": "r²SCAN", "starting_structure": "a calculated one from the Open Quantum Materials Database"}, "values": {"host_band_gap_eV": 1.43, "stable_charges": [1, -1], "transition_levels": [{"charges": "+1/-1", "above_valence_band_eV": 0.18, "below_conduction_band_eV": 1.25}]}, "ground_state": {"method": "r²SCAN", "program": "our DFT code", "energy_above_hull_meV_per_atom": 0, "magnetic_order": "none"}, "notes_on_the_results": {"notes": ["VASP then ran DD-RSH-CAM on three of the defect's structures and on the perfect cell, with the atoms held. Those are the states that were stable in r²SCAN or might become so, and the hybrid hasn't tested any other charge. The valence-band top is the perfect cell's highest level, moved by DD-RSH-CAM's own step from its k-point to the true top, and the gap of 1.4 eV is DD-RSH-CAM's by our DFT code. These values leave out spin–orbit coupling, which hardly changes the ground state's gap. The step from the perfect cell's highest filled level to the valence-band top is 0.74 eV, by two DD-RSH-CAM runs in our DFT code on r²SCAN's structures: the perfect supercell at its one k-point, and the crystal's own cell on a k-mesh. Having only one k-point shifts that level, usually downwards through the exact exchange, and counting the step from it cancels that error. DD-RSH-CAM's share of exact exchange falls from 100% at short range to 8% at long range, which is the inverse of the crystal's electronic permittivity, and is half way between at 0.4 Å. Where a band edge is made of d levels whose shell isn't full, DD-RSH-CAM's gap can be far too wide: by 1 to 3 eV in the monoxides from MnO to NiO (Liu et al., 2020, J. Phys.: Condens. Matter 32, 015502). In our tests it is 0.7 eV too wide in TiO₂, whose shell is empty, and in LiCoO₂, whose cobalt has no moment, it is 6.5 eV where HSE06 gives 4.2.", "As the Fermi level rises through the gap, the defect's charge goes from +1 to −1. (+1/−1) lies 0.18 eV above the valence-band top and 1.25 eV below the conduction-band bottom. It takes more than one electron at once (negative U), and there the charge 0 lies 0.17 eV higher by a hydrogen-like estimate.", "Counting from the valence-band top, the study from r²SCAN's energies, in HSE06's gap of 1.6 eV, has (+1/−1) at 0.24 eV. That puts (+1/−1) 1.35 eV below HSE06's conduction-band bottom.", "At a charge of +1, it has 1 Ir at 1.59 Å. At a charge of −1, it has 1 Ge at 1.62 Å, and one Ge atom has moved 0.8 Å towards it."]}, "run_times": {"this_property": ["Our DFT code, r²SCAN DFPT permittivity and Born charges with their ground state (32 atoms, 54 k-points, further k-points of its own for the field's response): 8 s on one H100 GPU.", "Our DFT code, RPA@r²SCAN dielectric matrix at one q-point with its ground state (32 atoms, 1 k-point, 2,415 empty bands, 100 eV screening cutoff): 81 s on 16 vCPUs (Intel Xeon).", "Our DFT code, DD-RSH-CAM single point (32 atoms, 32 k-points): 4.4 min on 32 vCPUs (Intel Xeon).", "Our DFT code, DD-RSH-CAM's screened stand-in single point with band energies (32 atoms, 32 k-points, bands at 1 k-point): 4.8 min on 32 vCPUs (Intel Xeon).", "Our DFT code, HSE06 single point with band energies (32 atoms, 32 k-points, bands at 1 k-point): 3.4 min on 32 vCPUs (AMD EPYC).", "Our DFT code, r²SCAN single point with band energies (32 atoms, 32 k-points, bands at 4 k-points): 11 s on 16 vCPUs (AMD EPYC).", "Our DFT code, r²SCAN DFPT Γ-point phonons, permittivity and Born charges with their ground state (32 atoms, 54 k-points, further k-points of its own for the field's response): 12 s on one H100 GPU.", "pydefect, finite-size charge corrections, 17 runs: 2 to 3 s each on 4 vCPUs (AMD EPYC), summing to 42 s.", "Our DFT code, DD-RSH-CAM single point of the perfect supercell for the step to the valence-band top (64 atoms, 1 k-point): 50 s on 16 vCPUs (Intel Xeon).", "Our DFT code, DD-RSH-CAM single point with band edges for the step to the valence-band top (32 atoms, 27 k-points): 75 s on 16 vCPUs (Intel Xeon).", "Its runs, timed or not, include those on the perfect crystal, and the semilocal search for the defect's structures."]}}